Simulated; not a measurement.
{"formula": "PtCu14Zn", "space_group": "Amm2", "property": "plasma frequency and Fermi velocity", "method": {"name": "r²SCAN", "program": "The DFT code and BoltzTraP2 26.3.1", "known_error": "In our tests on 28 metals, its plasma frequencies missed the measured ones by 13% in the median and were mostly too high, most of all in the magnets Fe and FeSn, at 1.7 and 2.6 times the measured."}, "notes": ["BoltzTraP2 interpolated the bands from 9996 irreducible k-points. The sums over the Fermi surface are at 300 K, without spin–orbit coupling. The plasma frequency is Drude's, unscreened. All electrons are taken to have one mean free path λ, which isn't calculated. Correlations that make electrons heavier are left out."], "structure": {"cell": {"a": 8.392, "b": 5.087, "c": 8.89}, "sites": [["Pt", "2a", 0, 0, 0], ["Cu", "2b", 0.5, 0, 0.1708], ["Cu", "2b", 0.5, 0, 0.6692], ["Cu", "4c", 0.252, 0, 0.3341], ["Cu", "4c", 0.2558, 0, 0.833], ["Cu", "4d", 0, 0.2497, 0.2501], ["Cu", "4e", 0.5, 0.2485, 0.4191], ["Cu", "8f", 0.2568, 0.2488, 0.5858], ["Zn", "2a", 0, 0, 0.5005]], "relaxed_in": "r²SCAN", "starting_structure": "a calculated one from the Alexandria database"}, "values": {"plasma_frequency_eV": 5.67, "rms_fermi_velocity_1e5_m_per_s": 7.15, "resistivity_times_mean_free_path_1e-16_ohm_m2": 12.1, "lowest_plasma_frequency_eV": 5.09, "highest_plasma_frequency_eV": 6.12, "resistivity_times_mean_free_path_along_best_axis_1e-16_ohm_m2": 10.6, "resistivity_times_mean_free_path_along_worst_axis_1e-16_ohm_m2": 14.2}, "ground_state": {"method": "r²SCAN", "program": "dft", "energy_above_hull_meV_per_atom": 22, "magnetic_order": "none"}, "notes_on_the_results": {"notes": ["The plasma frequency is 6.12 eV along a, 5.76 along b and 5.09 along c, with a root mean square of 5.67. On their own k-mesh, these sums have 0.29 states per eV and atom at the Fermi level.", "The resistivity times λ is 10.6 × 10⁻¹⁶ Ω m² along a, 12.0 along b and 14.2 along c, with a harmonic mean of 12.1."]}, "run_times": {"this_property": ["r²SCAN single point with band energies, 37 runs (16 atoms, 256 k-points): from 24 s (bands at 200 k-points) to 2.7 min (bands at 526 k-points) on 16 vCPUs, summing to 45 min.", "BoltzTraP2, band interpolation and Boltzmann transport, 4 runs (16 atoms, 7 bands): from 8 s (78 irreducible k-points) to 13 s (1,328 irreducible k-points) on 4 vCPUs (AMD EPYC), summing to 38 s.", "BoltzTraP2, band interpolation and Boltzmann transport, 2 runs (16 atoms, 7 bands): 36 s (3,376 irreducible k-points) and 5.3 min (9,996 irreducible k-points) on 32 vCPUs.", "Together these used 15 vCPU-hours."]}}